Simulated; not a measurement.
{"material": "amorphous SiO₂/largely crystalline HfO₂ with an oxide layer of 75% Li and 25% Pb", "family": "dipole layers between amorphous silica and largely crystalline hafnia", "design": {"dopant": "Li", "codopant": "Pb", "share": 25}, "added_cations_1e14_per_cm2": {"Li": 5.44, "Pb": 1.81}, "method": "Learned potentials made this structure. NEP89 quenched the two films, and PET-MAD relaxed them, and then, with every mass set to 25 u, melted the middle of the stack at 5000 K, held it at 3200 K for 4.5 ps, cooled it to 1400 K in 9 ps and then to 100 K, and relaxed it. r²SCAN at 500 eV (PAW, Γ point, dipole correction) then relaxed it for up to 12 steps, towards 0.12 eV/Å. Atoms tagged 0 stayed where the potentials put them, and those tagged 2 moved as one body. The undoped stacks' and crystalline oxides' values were calculated beforehand in the DFT code, with the same PAW files. A threshold shift is the vacuum step of a blank, which is the same stack with a layer of HfO₂, less this stack's.", "check_against_measurements": "This method missed its check: for six elements, differences between mean shifts were 0.32 V off, where 0.25 was allowed and predicting no change gives 0.44. That supports a large change's direction, and not its size. The other quantities are unchecked. No measured shift was compared for Li. No measured shift was compared for Pb.", "limits": "There is no silicon channel, gate metal or fixed charge, and the layer was put at the interface by hand. The potentials have no explicit long-range electrostatics. PET-MAD's energies favour large dipoles more than r²SCAN's do, so it probably exaggerates differences between layers. The slab's free faces can set its gap. The melt's height is fixed by an assumed volume for each oxide, which the added thickness mostly repeats.", "note": "This is one small glass. Its step scatters from glass to glass by 0.6 to 1.2 V, depending on the layer, so only the mean of many is a prediction. A state's shares are as the DFT code divides it among the atoms, and another division would give other shares.", "zero_of_the_shifts": "The blank only adds HfO₂ to HfO₂, which should shift nothing, yet its vacuum step lies 0.26 ± 0.05 V from that of the stack with no layer, for an unknown cause. So the zero of these shifts is unsure by about that much, and those from the blank were mostly more negative than the measured ones.", "threshold_shift_of_all_cells_V": {"mean": -0.996, "standard_error": 0.079, "cells": 126, "mean_from_the_stack_with_no_layer": -0.726}, "r2SCAN": {"vacuum_step_hafnia_less_silica_eV": -0.21, "slab_gap_eV": 3.902, "highest_filled_state_shares": {"O": 0.89, "Si": 0.0, "Hf": 0.04, "Li": 0.03, "Pb": 0.04}, "lowest_empty_state_shares": {"O": 0.6, "Si": 0.19, "Hf": 0.03, "Li": 0.09, "Pb": 0.08}, "threshold_shift_V": -1.435, "largest_force_left_eV_per_angstrom": 0.116, "dopants": {"Li": {"effective_coordination_number": 2.94, "oxygen_bond_angstrom": 1.973, "share_of_its_oxygens_on_Si": 0.38, "share_of_its_oxygens_on_Hf": 0.69}, "Pb": {"effective_coordination_number": 3.38, "oxygen_bond_angstrom": 2.348, "share_of_its_oxygens_on_Si": 0.29, "share_of_its_oxygens_on_Hf": 0.71}}, "Si_O_Si_bridges": 45, "oxygens_on_one_Si": 6, "O_O_bonds": 0}, "structure_from_the_learned_potentials": {"cell_angstrom": [10.5, 10.5, 28.0], "elements": "O Si Si O O Si Si O O Si O O Si O O O O O Si O O O O O O O O O Si O O Si O O O Si Si O O O Si O O O Si O O Si O O Si Si Si O Si O O O O Si O O Si Si Si O Si Si O O O O O O Hf O Hf Hf O O O O Hf Hf O Hf O O O O O O Hf Hf O O Hf Hf O O Hf O O Hf Hf O O O O Hf Hf O O Hf O O Hf O O O O O Hf O O Hf O Hf O Hf O O O O Hf O O O Hf O O O O Hf Li Li O Li Li Pb O O Li Pb Li O O", "tags": "0111010000010110100011110101010100000000111101111010001110010101110110011122112221212211122212112211221222211112112111221212121112222212112211211111111111111", "positions_angstrom": [[0.079, 10.281, 7.63], [7.729, 5.173, 13.546], [6.885, 5.687, 10.727], [0.913, 3.62, 9.737], [1.404, 2.57, 7.426], [6.82, 3.157, 9.124], [5.028, 10.358, 6.994], [2.867, 2.865, 5.316], [10.083, 4.404, 7.649], [9.795, 4.608, 6.038], [2.537, 8.238, 8.398], [8.222, 2.76, 9.917], [1.362, 2.436, 5.804], [8.99, 8.375, 11.746], [4.52, 0.354, 10.988], [9.0, 10.304, 5.47], [7.531, 7.014, 10.073], [5.268, 10.115, 8.573], [1.043, 3.939, 8.226], [8.203, 4.44, 5.687], [8.706, 9.166, 9.193], [5.493, 6.125, 11.479], [0.154, 2.47, 11.718], [0.822, 9.029, 10.03], [4.459, 1.349, 6.69], [10.348, 8.601, 13.885], [0.972, 0.906, 5.414], [4.495, 8.253, 10.249], [0.024, 10.211, 5.992], [1.863, 4.516, 11.933], [4.045, 9.175, 6.461], [4.557, 2.011, 11.026], [6.815, 3.069, 7.47], [0.403, 8.743, 5.471], [2.076, 5.134, 7.831], [9.358, 0.05, 8.682], [3.682, 5.298, 8.053], [0.218, 3.483, 5.277], [10.279, 6.094, 5.588], [7.656, 1.917, 5.351], [4.189, 6.76, 10.756], [0.329, 6.515, 12.507], [7.779, 5.042, 11.888], [2.888, 2.307, 10.874], [0.621, 7.326, 6.211], [3.87, 5.626, 9.625], [6.184, 5.444, 14.024], [5.244, 9.688, 10.144], [6.714, 9.447, 10.787], [2.228, 7.192, 6.0], [9.634, 7.486, 12.997], [4.264, 2.882, 6.162], [7.805, 0.562, 6.216], [8.265, 0.832, 7.761], [9.219, 1.972, 10.976], [5.501, 2.37, 9.697], [6.618, 4.727, 9.476], [6.435, 10.212, 6.212], [4.238, 3.925, 7.419], [1.541, 6.073, 11.564], [4.31, 6.599, 7.299], [1.119, 6.408, 10.03], [3.308, 7.849, 7.009], [1.524, 3.152, 11.134], [1.097, 7.763, 9.119], [9.925, 0.857, 9.95], [7.058, 3.302, 5.899], [7.979, 8.497, 10.467], [2.964, 6.822, 11.81], [5.545, 3.432, 5.282], [0.199, 7.421, 7.796], [8.419, 1.253, 12.126], [6.536, 7.825, 16.399], [4.65, 3.855, 18.966], [4.134, 3.864, 21.197], [0.252, 3.866, 22.671], [5.435, 9.031, 18.483], [0.042, 9.704, 15.49], [5.55, 5.619, 20.714], [3.02, 5.614, 20.909], [2.694, 0.362, 22.72], [8.548, 6.598, 13.795], [6.798, 2.113, 22.297], [0.397, 5.545, 18.532], [8.272, 5.614, 20.909], [6.799, 9.112, 22.297], [1.91, 2.33, 17.065], [1.626, 0.384, 15.367], [4.692, 5.387, 16.867], [7.944, 7.362, 22.721], [5.503, 3.867, 22.669], [5.547, 2.116, 20.712], [3.036, 4.102, 17.25], [1.549, 9.111, 22.299], [8.97, 0.476, 15.315], [9.677, 3.9, 19.09], [1.549, 5.612, 22.3], [4.136, 7.364, 21.198], [9.836, 7.388, 19.047], [2.498, 4.196, 15.338], [1.549, 2.113, 22.297], [0.253, 0.366, 22.67], [1.557, 0.355, 18.643], [9.386, 3.864, 21.197], [9.385, 7.365, 21.197], [0.252, 7.368, 22.673], [0.298, 2.117, 20.714], [1.245, 8.858, 16.972], [9.516, 0.462, 19.014], [8.213, 7.141, 17.463], [5.651, 5.754, 18.657], [3.021, 9.113, 20.909], [7.271, 5.37, 17.635], [5.276, 6.612, 15.436], [7.944, 0.362, 22.72], [9.21, 9.173, 17.119], [8.398, 0.843, 17.254], [7.203, 2.443, 17.472], [2.694, 7.36, 22.722], [3.02, 2.115, 20.908], [9.708, 5.837, 16.97], [8.271, 9.114, 20.909], [2.887, 0.398, 17.092], [2.695, 3.863, 22.723], [3.548, 7.175, 15.026], [9.384, 0.364, 21.196], [4.332, 0.312, 19.099], [5.565, 1.923, 18.476], [6.724, 0.062, 18.153], [4.134, 0.364, 21.196], [5.502, 0.368, 22.67], [0.3, 5.618, 20.715], [8.271, 2.115, 20.907], [5.502, 7.367, 22.673], [0.184, 9.282, 18.609], [0.299, 9.117, 20.713], [6.917, 7.535, 18.953], [4.33, 1.887, 16.957], [6.799, 5.612, 22.299], [5.549, 9.117, 20.714], [4.34, 7.313, 19.052], [2.023, 5.928, 17.401], [7.945, 3.862, 22.722], [0.563, 2.282, 18.624], [8.498, 3.928, 17.43], [4.847, 4.438, 12.978], [1.722, 3.939, 18.885], [10.418, 9.797, 11.409], [2.127, 6.006, 15.332], [7.248, 1.851, 13.906], [9.845, 2.266, 17.041], [5.124, 2.737, 12.307], [2.854, 7.729, 16.877], [0.789, 2.718, 15.063], [1.729, 10.251, 8.96], [4.078, 9.283, 17.022], [8.322, 3.834, 14.156]]}, "structure_after_r2SCAN": {"cell_angstrom": [10.5, 10.5, 28.0], "elements": "O Si Si O O Si Si O O Si O O Si O O O O O Si O O O O O O O O O Si O O Si O O O Si Si O O O Si O O O Si O O Si O O Si Si Si O Si O O O O Si O O Si Si Si O Si Si O O O O O O Hf O Hf Hf O O O O Hf Hf O Hf O O O O O O Hf Hf O O Hf Hf O O Hf O O Hf Hf O O O O Hf Hf O O Hf O O Hf O O O O O Hf O O Hf O Hf O Hf O O O O Hf O O O Hf O O O O Hf Li Li O Li Li Pb O O Li Pb Li O O", "tags": "0111010000010110100011110101010100000000111101111010001110010101110110011122112221212211122212112211221222211112112111221212121112222212112211211111111111111", "positions_angstrom": [[0.079, 10.281, 7.63], [7.794, 5.069, 13.42], [6.961, 5.709, 10.657], [0.939, 3.63, 9.734], [1.404, 2.57, 7.426], [6.795, 3.188, 9.133], [5.028, 10.358, 6.994], [2.867, 2.865, 5.316], [10.083, 4.404, 7.649], [9.795, 4.608, 6.038], [2.537, 8.238, 8.398], [8.192, 2.752, 9.907], [1.362, 2.436, 5.804], [8.988, 8.46, 11.819], [4.488, 0.382, 10.952], [9.0, 10.304, 5.47], [7.73, 6.998, 10.056], [5.268, 10.115, 8.573], [1.043, 3.939, 8.226], [8.203, 4.44, 5.687], [8.691, 9.223, 9.262], [5.627, 6.281, 11.384], [0.109, 2.503, 11.712], [0.797, 9.082, 10.01], [4.459, 1.349, 6.69], [10.169, 8.724, 14.089], [0.972, 0.906, 5.414], [4.406, 8.282, 10.217], [0.024, 10.211, 5.992], [1.702, 4.592, 11.972], [4.045, 9.175, 6.461], [4.529, 2.036, 11.113], [6.815, 3.069, 7.47], [0.403, 8.743, 5.471], [2.076, 5.134, 7.831], [9.358, 0.05, 8.682], [3.682, 5.298, 8.053], [0.218, 3.483, 5.277], [10.279, 6.094, 5.588], [7.656, 1.917, 5.351], [4.241, 6.767, 10.743], [0.502, 6.83, 12.59], [7.802, 4.934, 11.772], [2.862, 2.375, 10.961], [0.621, 7.326, 6.211], [3.894, 5.618, 9.624], [6.274, 5.31, 13.962], [5.204, 9.685, 10.146], [6.656, 9.369, 10.804], [2.228, 7.192, 6.0], [9.654, 7.585, 13.08], [4.264, 2.882, 6.162], [7.805, 0.562, 6.216], [8.265, 0.832, 7.761], [9.218, 1.969, 10.94], [5.477, 2.468, 9.789], [6.651, 4.782, 9.383], [6.435, 10.212, 6.212], [4.238, 3.925, 7.419], [1.566, 6.172, 11.6], [4.31, 6.599, 7.299], [1.133, 6.474, 10.062], [3.308, 7.849, 7.009], [1.484, 3.21, 11.171], [1.099, 7.808, 9.116], [9.986, 0.932, 9.872], [7.058, 3.302, 5.899], [7.988, 8.504, 10.523], [3.049, 6.777, 11.828], [5.545, 3.432, 5.282], [0.199, 7.421, 7.796], [8.455, 1.112, 12.024], [7.187, 7.84, 15.724], [4.832, 4.424, 18.915], [4.349, 4.442, 21.163], [0.467, 4.445, 22.638], [5.484, 9.672, 18.507], [0.149, 10.074, 15.452], [5.764, 6.197, 20.68], [3.234, 6.192, 20.875], [2.908, 0.941, 22.686], [8.642, 6.478, 13.644], [7.012, 2.691, 22.264], [0.662, 6.075, 18.447], [8.486, 6.192, 20.875], [7.013, 9.691, 22.264], [2.065, 2.897, 16.946], [1.697, 0.866, 15.303], [5.015, 5.906, 16.83], [8.158, 7.941, 22.687], [5.718, 4.445, 22.635], [5.761, 2.695, 20.678], [3.331, 4.577, 17.152], [1.764, 9.69, 22.265], [9.152, 0.933, 15.278], [9.935, 4.461, 19.042], [1.763, 6.191, 22.266], [4.35, 7.942, 21.164], [10.075, 7.908, 18.987], [3.122, 4.54, 15.142], [1.763, 2.691, 22.263], [0.467, 0.945, 22.637], [1.727, 0.902, 18.538], [9.6, 4.442, 21.163], [9.599, 7.944, 21.164], [0.466, 7.947, 22.64], [0.512, 2.696, 20.68], [1.41, 9.326, 16.922], [9.694, 1.009, 18.976], [8.447, 7.574, 17.252], [5.848, 6.364, 18.625], [3.236, 9.691, 20.875], [7.598, 5.884, 17.927], [5.603, 6.796, 15.172], [8.158, 0.941, 22.686], [9.384, 9.7, 17.101], [8.571, 1.371, 17.239], [7.415, 2.998, 17.489], [2.908, 7.939, 22.688], [3.235, 2.694, 20.874], [9.97, 6.298, 16.875], [8.485, 9.693, 20.875], [3.026, 0.97, 16.991], [2.909, 4.441, 22.689], [3.946, 7.622, 14.866], [9.599, 0.943, 21.162], [4.469, 0.941, 19.073], [5.751, 2.509, 18.442], [6.84, 0.629, 18.046], [4.348, 0.943, 21.162], [5.716, 0.946, 22.636], [0.514, 6.197, 20.681], [8.485, 2.693, 20.874], [5.716, 7.945, 22.639], [0.363, 9.801, 18.568], [0.513, 9.695, 20.679], [6.954, 8.24, 18.496], [4.499, 2.471, 16.92], [7.014, 6.191, 22.265], [5.764, 9.695, 20.68], [4.478, 7.906, 19.048], [2.251, 6.334, 17.158], [8.159, 4.441, 22.688], [0.764, 2.845, 18.582], [8.717, 4.434, 17.498], [4.492, 3.95, 13.831], [1.978, 4.46, 18.811], [10.341, 9.862, 11.365], [2.577, 6.357, 15.104], [7.356, 1.784, 13.855], [10.032, 2.786, 16.988], [5.057, 2.647, 12.464], [3.132, 8.264, 16.602], [0.903, 3.138, 15.027], [1.623, 10.441, 9.083], [4.256, 9.881, 16.935], [8.449, 3.743, 14.002]]}, "run_times": ["melt and quench of 2 cells with the learned potential PET-MAD, 64 runs (157 atoms): 3,296 to 5,521 s each on 4 vCPUs (AMD EPYC, Intel Xeon).", "r²SCAN relaxation, 126 runs (157 atoms): 100 to 691 s each on 16 vCPUs (AMD EPYC, Intel Xeon).", "HSE06 single point, 4 runs (157 atoms): 333 to 671 s each on 16 vCPUs (AMD EPYC, Intel Xeon)."]}